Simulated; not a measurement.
{"property": "XPS core-level shifts at a defect", "host": "monoclinic HfO₂", "formula": "HfO2", "space_group": "P2_1/c", "defect": "N on a site of O next to Ti on a site of Hf", "symbol": "N_O–Ti_Hf(+3)", "charge": 3, "series": ["Core-level shifts of N in monoclinic HfO₂", "Core-level shifts of Ti in monoclinic HfO₂", "Core-level shifts of the host's atoms around a guest on a site of O next to Ti on a site of Hf in monoclinic HfO₂"], "method": "Every value is calculated by DFT, and not measured, in the plane-wave PAW program VASP 6.6.1. The cell has 144 sites, on a lattice from r²SCAN in our DFT code, with one mean-value k-point, a cutoff of 410 eV and the PAW files Hf_sv_GW, N, O and Ti_sv. The start is the lowest state of this charge in an earlier search of many sites, shapes and spins, in r²SCAN and HSE06. Its relaxation is in the meta-GGA r²SCAN, as a closed shell. That state's bonds, charges and core levels are used to choose at most three atoms, within 5.5 Å of the defect. On that structure, r²SCAN, the screened hybrid HSE06 and the GGA PBEsol give each one's binding energy as the difference of two total energies (ΔSCF), without and with a whole core hole. Its electron leaves the cell, the valence electrons relax, and the atoms and the other core electrons are held. The hole has no spin, and there is no spin–orbit coupling. Such an energy holds a constant of the PAW file, so only its shift is given, from a reference in the same supercell. Our own code aligns each cell with the perfect one by its far atoms' core levels, and takes out the potential of a charged defect's images, as Kumagai and Oba's point charges (Phys. Rev. B 89, 195205) in the crystal's calculated static permittivity. Bader charges are from critic2, with the smooth valence density summed in the whole density's basins, so they can differ from all-electron ones. The warm-ups start from neutral atoms' density, which in a charged cell draws a harmless warning from VASP's mixer (BRMIX).", "definitions": "A positive shift is to a higher binding energy. It's that between two peaks of one sample, with one Fermi level, in the limit of few defects. A defect that moves the Fermi level also moves all the peaks together, which isn't counted. A charged defect's own potential is counted, with no screening by free carriers or by a nearby defect of the other sign. The initial-state part is from the Kohn–Sham core level in the ground state, and the screening part is the rest, which is negative where the electrons screen the hole better than at the reference. The final state is the one that an SCF with a closed shell reached, and there are no satellites, widths or intensities. Few atoms lie beside a dilute defect, so a shift doesn't show that its peak could be seen. A small v is a vacancy.", "lab_check": "This method missed its lab check, whose mark was a mean miss of 25%. On 36 shifts of a host's atom with one or two known bonds changed, r²SCAN's mean miss was 0.63 eV, or 56% of the measured shifts' mean size (59% in HSE06 and 52% in PBEsol). Of the 34 that were measured at 0.3 eV or more, it gave 33 the right sign and 1 almost no shift, but it gave the smaller shift of Si–H in silicon the wrong sign. All are lines of O, C, Si, Ge or As, so no metal's line was checked, and none was measured at a lone defect in a bulk crystal. They are of the same bond at a surface, at an interface or in a film, where its strain, screening and charge differ. Our shift was too large in 13 of the 14 where our defect was charged (mostly O–H), and too small in 15 of the 22 where it was neutral. On 6 shifts between two forms of a guest, mostly in heavily doped or implanted samples, r²SCAN's mean miss was 2.55 eV (89%), with every sign right. Most of that miss is from two shifts in SiO₂ between forms of opposite charge, which it made about 2.5 times too large.", "known_error": "In our tests in r²SCAN, a cell about twice as large moved 35 shifts at 16 charged defects by a mean 0.02 eV (1.5% of their mean size) and at most 0.08, and 12 shifts at 6 neutral ones by a mean 0.04 eV (6%) and at most 0.15, at a deep defect in silicon. A cutoff of 600 eV with harder PAW files for the light elements moved 20 shifts by a mean 0.01 eV (0.7%). Like atoms' core levels in the perfect cells differ by up to 0.04 eV, and mostly by under 0.01, so a shift of under 0.1 eV means little. Searching 61 defects again, with three times the random moves, found a lower state at 7 of their 183 stable charges (4%).", "lines": [{"line": "N 1s", "atom": "N1", "which": "the defect's own N", "neighbours_in_r²SCAN": "2 O at 1.44 to 1.46 Å, 1 Ti at 1.99 Å and 2 Hf at 2.47 to 2.81 Å", "Bader_charge_in_r²SCAN_e": -0.18, "against": "the line of N_O(-1) in the same crystal", "shift_eV": {"r²SCAN": 6.7, "HSE06": 6.81, "PBEsol": 6.4}, "agreement_between_methods": "The three methods agree on the sign. They span 0.41 eV, or 6% of their mean size.", "parts_in_r²SCAN_eV": {"initial_state": 6.28, "screening": 0.42}, "alignment_and_images_included_in_r²SCAN_eV": 0.7, "reference_sites_in_r²SCAN": [{"neighbours": "4 Hf at 2.10 to 2.17 Å and 4 O at 2.57 to 2.70 Å", "Bader_charge_e": -1.7}]}, {"line": "Ti 2p", "atom": "Ti2", "which": "the defect's own Ti", "neighbours_in_r²SCAN": "6 O at 1.91 to 2.51 Å and 1 N at 1.99 Å", "Bader_charge_in_r²SCAN_e": 2.22, "against": "the line of Ti_Hf(0) in the same crystal", "shift_eV": {"r²SCAN": 0.12, "HSE06": 0.04, "PBEsol": 0.15}, "agreement_between_methods": "The three methods don't settle the sign, as at least one is within 0.1 eV of zero. They span 0.11 eV, or 106% of their mean size.", "parts_in_r²SCAN_eV": {"initial_state": 0.02, "screening": 0.1}, "alignment_and_images_included_in_r²SCAN_eV": 0.56, "reference_sites_in_r²SCAN": [{"neighbours": "7 O at 1.89 to 2.31 Å", "Bader_charge_e": 2.32}]}, {"line": "O 1s", "atom": "O4", "which": "the O whose bonds the defect changes most, or one of several such, which is on or near a site of its own, 1.5 Å from the nearest part of the defect", "neighbours_in_r²SCAN": "1 N at 1.46 Å, 1 Ti at 1.97 Å and 2 Hf at 2.40 to 2.75 Å", "Bader_charge_in_r²SCAN_e": -0.84, "against": "the line of O on the same kind of site in the perfect crystal", "shift_eV": {"r²SCAN": 2.97, "HSE06": 3.07, "PBEsol": 2.86}, "shift_from_the_mean_line_of_all_its_sites_eV": {"r²SCAN": 2.73, "HSE06": 2.81, "PBEsol": 2.62}, "agreement_between_methods": "The three methods agree on the sign. They span 0.21 eV, or 7% of their mean size.", "parts_in_r²SCAN_eV": {"initial_state": 3.13, "screening": -0.16}, "alignment_and_images_included_in_r²SCAN_eV": 0.52, "reference_sites_in_r²SCAN": [{"share": 0.5, "neighbours": "4 Hf at 2.14 to 2.25 Å", "Bader_charge_e": -1.35, "shift_from_the_mean_eV": 0.24}, {"is_this_atom's": true, "share": 0.5, "neighbours": "3 Hf at 2.04 to 2.14 Å", "Bader_charge_e": -1.29, "shift_from_the_mean_eV": -0.24}]}], "structure_in_r²SCAN": {"shape": "One N lies between the sites, with 2 O at 1.44 to 1.46 Å, 1 Ti at 1.99 Å and 2 Hf at 2.47 to 2.81 Å. One Ti lies 0.43 Å from a 7-fold site of Hf, with 6 O at 1.91 to 2.51 Å and 1 N at 1.99 Å. A 3-fold site of O is empty, 1.03 Å from the N and 2.37 Å from the Ti. Those two atoms are 1.99 Å apart. Of the host's other atoms, these have drawn apart: Hf–O from 2.04 to 2.75 Å. The empty site of O is of kind 2 of 2, which has 3 Hf at 2.04 to 2.14 Å in the perfect crystal.", "largest_force_eV_per_Å": 0.04, "triplet_above_the_closed_shell_at_this_structure_and_k_point_eV": 3.32, "nearest_and_most_shifted_atoms": {"columns": "atom, x, y and z (Å from the defect's middle), Bader charge (e), and initial-state shift (eV; Hf 4f, N 1s, O 1s and Ti 2p) from its own site in the perfect crystal, or for one of the defect's own atoms from its reference", "rows": ["N1 0.562 -0.194 0.374 -0.18 +6.28", "Ti2 -1.068 0.924 0.132 +2.22 +0.02", "O3 0.372 -0.276 1.802 -0.89 +2.79", "O4 0.879 1.224 0.265 -0.84 +3.13", "O5 -1.386 2.248 -1.208 -1.28 +0.94", "O6 -1.719 2.287 1.381 -1.30 +0.90", "O7 -2.197 -0.309 1.181 -1.31 +0.91", "O8 -1.676 -0.254 -1.393 -1.32 +1.07", "Hf9 2.338 -1.822 -0.153 +2.63 +0.71", "Hf10 -0.299 -1.435 -2.512 +2.63 +0.69", "O11 1.427 -2.365 -1.982 -1.30 +0.71", "O12 2.973 -0.340 1.216 -1.33 +0.56", "O13 0.909 0.118 -3.051 -1.30 +0.54", "O14 1.003 -3.186 0.541 -1.29 +0.60", "Hf15 1.890 1.177 2.441 +2.64 +0.91", "O16 -1.289 -2.899 -1.217 -1.35 +0.58", "O17 3.178 2.349 1.333 -1.35 +0.96"]}, "references": {"N_O(-1)": "One N lies on a 4-fold site of O, with 4 Hf at 2.10 to 2.17 Å and 4 O at 2.57 to 2.70 Å. The site of O that holds N is of kind 1 of 2, which has 4 Hf at 2.14 to 2.25 Å in the perfect crystal.", "Ti_Hf(0)": "One Ti lies on a 7-fold site of Hf, with 7 O at 1.89 to 2.31 Å."}, "primitive_cell_Å": ["5.1136 0.0000 -0.0068", "0.0000 5.1816 0.0000", "-0.8647 0.0000 5.2237"], "supercell_matrix": [[-1, 2, -1], [1, 2, 1], [2, -1, -1]], "nearest_image_Å": 12.4}, "run_times": ["r²SCAN relaxation in VASP, with core levels and a triplet's single point, 3 runs (144 atoms): 472 to 1,103 s each on 16 vCPUs (AMD EPYC, Intel Xeon).", "r²SCAN relaxation of the perfect cell in VASP, with core levels and Bader charges (144 atoms): 341 s on 16 vCPUs (AMD EPYC).", "r²SCAN single point in VASP, and its Bader charges in critic2, 4 runs (144 atoms): 270 to 400 s each on 16 vCPUs (AMD EPYC, Intel Xeon).", "r²SCAN single points without a core hole and with each, in VASP, from a semilocal warm-up, 4 runs (144 atoms): 404 to 3,442 s each on 16 vCPUs (AMD EPYC).", "HSE06 single point without a core hole, in VASP, from a semilocal warm-up, 4 runs (144 atoms): 1,096 to 2,262 s each on 16 vCPUs (AMD EPYC, Intel Xeon).", "HSE06 single point with a core hole, in VASP, from a semilocal warm-up, 7 runs (144 atoms): 1,254 to 13,012 s each on 16 vCPUs (AMD EPYC, Intel Xeon).", "PBEsol single points without a core hole and with each, in VASP, from a semilocal warm-up, 4 runs (144 atoms): 426 to 1,105 s each on 16 vCPUs (AMD EPYC).", "PBEsol single point without a core hole, in VASP, from a semilocal warm-up (144 atoms): 222 s on 16 vCPUs (AMD EPYC)."]}